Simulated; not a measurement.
{"formula": "La2FeGa10", "space_group": "I4/mmm", "property": "Bader charges", "method": {"name": "r²SCAN, with Bader's analysis of the density", "program": "our DFT code", "known_error": "In our tests on over 100 crystals, our DFT code's and VASP's mean charges of an element differed by 0.01 e in the median, and by about 0.3 e at most, in perchlorates, where our DFT code's match a calculation with all the electrons."}, "notes": ["Sites are numbered by element in the order of the structure's list, and are given only where an element's atoms differ by 0.05 e or more.", "A Bader charge is not an oxidation state: in a salt it's usually smaller, and in an alloy it also counts how the atoms share the space.", "Our own script averages the atoms' charges, and gives any maximum of the density on a bond between two like atoms of a non-metal or metalloid to those atoms.", "Electrons between the atoms, as in an electride, count as an atom's unless the density has a maximum there.", "The remaining notes are on the crystal's structure and ground state.", "r²SCAN can give a metal moments that are too large, or that the real one lacks, and can choose the wrong order."], "values": {"mean_charges_e": {"La": 1.45, "Fe": -0.12, "Ga": -0.28}, "charges_of_unlike_sites_e": {"Ga1": -0.21, "Ga2": -0.43, "Ga3": -0.5, "Ga4": -0.12}, "mean_basin_volumes_Å3": {"La": 23.1, "Fe": 14.4, "Ga": 19.0}}, "structure": {"cell": {"a": 4.37, "c": 26.23}, "sites": [["La", "4e", 0, 0, 0.144], ["Fe", "2a", 0, 0, 0], ["Ga", "4d", 0, 0.5, 0.25], ["Ga", "4e", 0, 0, 0.3027], ["Ga", "4e", 0, 0, 0.3959], ["Ga", "8g", 0, 0.5, 0.0497]], "relaxed_in": "r²SCAN", "starting_structure": "a calculated one, made by putting other elements into a structure from the Materials Project or the Crystallography Open Database and relaxing it with the learned potential PET-OMat"}, "ground_state": {"method": "r²SCAN", "program": "our DFT code", "energy_above_hull_meV_per_atom": 0, "magnetic_order": "antiferromagnetic"}, "run_times": {"this_property": ["Our DFT code, r²SCAN single point with Bader charges (26 atoms, 216 k-points, spin-polarised): 2.0 min on 16 vCPUs (AMD EPYC)."]}}